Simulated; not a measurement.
{"formula": "Ba2Al2Ge3", "space_group": "C2/m", "property": "electric field gradients and quadrupole couplings", "method": {"name": "r²SCAN", "program": "dft", "known_error": "In our tests on 74 crystals, 83 quadrupole couplings of various elements lay typically 10% from the measured ones, and within 25% four times in five, though small ones can be far off."}, "notes": ["The gradients are for atoms at rest. Vzz is the tensor's principal value of largest size. A coupling is the size of eQVzz/h, for the isotope's tabulated quadrupole moment Q (Stone, IAEA, INDC(NDS)-0833, 2021). A site's number counts its element's sites in the structure's order."], "caution": "Some of these results are doubtful; see the notes after them.", "values": {"sites": {"Ba1": {"Vzz_1e21_V_per_m2": 5.47, "asymmetry": 0.72, "isotope": "137Ba", "quadrupole_coupling_size_MHz": 31.2, "highest_NQR_line_MHz": 16.9}, "Ba2": {"Vzz_1e21_V_per_m2": -6.82, "asymmetry": 0.04, "isotope": "137Ba", "quadrupole_coupling_size_MHz": 38.9, "highest_NQR_line_MHz": 19.5}, "Al1": {"Vzz_1e21_V_per_m2": 0.78, "asymmetry": 0.83, "Vzz_axis": "at 85° to its shortest bond (to Ge)", "isotope": "27Al", "quadrupole_coupling_size_MHz": 2.76, "highest_NQR_line_MHz": 0.751}, "Al2": {"Vzz_1e21_V_per_m2": 1.14, "asymmetry": 0.85, "Vzz_axis": "towards a neighbouring Ge", "isotope": "27Al", "quadrupole_coupling_size_MHz": 4.05, "highest_NQR_line_MHz": 1.1}, "Ge1": {"Vzz_1e21_V_per_m2": -3.13, "asymmetry": 0.75, "isotope": "73Ge", "quadrupole_coupling_size_MHz": 14.8, "highest_NQR_line_MHz": 2.35}, "Ge2": {"Vzz_1e21_V_per_m2": 3.24, "asymmetry": 0.69, "isotope": "73Ge", "quadrupole_coupling_size_MHz": 15.3, "highest_NQR_line_MHz": 2.46}, "Ge3": {"Vzz_1e21_V_per_m2": -5.85, "asymmetry": 0.81, "isotope": "73Ge", "quadrupole_coupling_size_MHz": 27.7, "highest_NQR_line_MHz": 4.37}}}, "structure": {"cell": {"a": 17.565, "b": 4.32, "c": 12.506, "beta": 125.3}, "sites": [["Ba", "4i", 0.1198, 0, 0.4572], ["Ba", "4i", 0.2341, 0, 0.8387], ["Al", "4i", 0.0777, 0, 0.1339], ["Al", "4i", 0.4677, 0, 0.1954], ["Ge", "4i", 0.0996, 0, 0.9451], ["Ge", "4i", 0.3602, 0, 0.7267], ["Ge", "4i", 0.4372, 0, 0.3838]], "relaxed_in": "r²SCAN", "starting_structure": "a calculated one from the Alexandria database"}, "ground_state": {"method": "r²SCAN", "program": "dft", "energy_above_hull_meV_per_atom": 43, "magnetic_order": "none"}, "notes_on_the_results": {"notes": ["By Löwdin's projections, Al1's p orbital along the axis of Vzz holds 0.60 electrons, and the two across it 0.63 each on average; Al2's p orbital along the axis of Vzz holds 0.59 electrons, and the two across it 0.65 each on average. These counts move charge from anions to cations, so they compare only between sites with like neighbours, and to about 0.03 electron. In our tests an imbalance of under 0.2 electron followed the gradient poorly.", "At Ba1, Ba2, Ge1, Ge2 and Ge3, a coarser mesh of k-points may change the gradient by up to a quarter, or by 0.04 × 10²¹ V/m² where it is small.", "Where the asymmetry is near 1, Vzz's sign and axis say little."]}, "run_times": {"this_property": ["r²SCAN single point with electric field gradients, 2 runs (14 atoms): 12 s (240 k-points) and 32 s (540 k-points) on 16 vCPUs.", "r²SCAN single point (14 atoms, 240 k-points): 13 s on 16 vCPUs (AMD EPYC).", "Together these used 15 vCPU-minutes."]}}